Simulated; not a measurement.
{"formula": "Ca5Cr3O13", "space_group": "P1", "property": "effective masses", "method": {"name": "r²SCAN+U without spin–orbit coupling or phonons, as the bare bands' conductivity masses, averaged over each edge's carriers at 300 K", "program": "The DFT code and BoltzTraP2 26.3.1"}, "notes": ["A carrier's mass is the harmonic mean over directions.", "The distance to the next band is the least at one k-point, among the states within 0.1 eV of the edge.", "A density-of-states mass is that of one band with both spins which would hold as many carriers.", "The moments are held in their order, which a real crystal may have lost at 300 K. Another order, even of nearly the same energy, can halve or double a heavy mass.", "Values are capped at 50 mₑ. A heavier mass is only rough, and the interpolation's noise can make it far too light.", "These masses can depend strongly on the U, and with the same U two codes differed by a quarter in one of our tests. Real carriers in such a crystal may hop as small polarons, which are left out.", "Coordinates of k are in the reciprocal axes of the conventional cell.", "The remaining notes are on the crystal's structure and ground state.", "r²SCAN+U can choose the wrong magnetic order, or give one to a crystal that really has none.", "With a U, an order of the d orbitals can distort a crystal far more than it really does."], "caution": "Some of these results are doubtful; see the notes after them.", "structure": {"cell": {"a": 6.941, "b": 9.585, "c": 9.742, "alpha": 118.99, "beta": 90.02, "gamma": 90.1}, "sites": [["Ca", "1a", 0, 0, 0], ["Ca", "1a", 0, 0.784, 0.5622], ["Ca", "1a", 0.0012, 0.2202, 0.7601], ["Ca", "1a", 0.2488, 0.6767, 0.097], ["Ca", "1a", 0.2506, 0.329, 0.4478], ["Ca", "1a", 0.4973, 0.0067, 0.5424], ["Ca", "1a", 0.5001, 0.2229, 0.9802], ["Ca", "1a", 0.5026, 0.7869, 0.7836], ["Ca", "1a", 0.7488, 0.3331, 0.4545], ["Ca", "1a", 0.7517, 0.6741, 0.0956], ["Cr", "1a", 0.0003, 0.3774, 0.1797], ["Cr", "1a", 0.0036, 0.5959, 0.7393], ["Cr", "1a", 0.5, 0.4134, 0.8081], ["Cr", "1a", 0.4998, 0.6278, 0.3659], ["Cr", "1a", 0.5009, 0.9757, 0.1521], ["Cr", "1a", 0.9949, 0.03, 0.392], ["O", "1a", 0.0009, 0.8311, 0.2741], ["O", "1a", 0.0018, 0.5037, 0.1116], ["O", "1a", 0.0054, 0.393, 0.6383], ["O", "1a", 0.1901, 0.0873, 0.5118], ["O", "1a", 0.1921, 0.264, 0.1197], ["O", "1a", 0.1986, 0.6524, 0.6746], ["O", "1a", 0.3031, 0.3556, 0.8706], ["O", "1a", 0.3089, 0.7414, 0.4273], ["O", "1a", 0.3087, 0.9151, 0.0309], ["O", "1a", 0.4962, 0.3242, 0.6099], ["O", "1a", 0.4995, 0.0034, 0.7638], ["O", "1a", 0.4993, 0.5003, 0.4328], ["O", "1a", 0.4995, 0.6159, 0.9092], ["O", "1a", 0.5014, 0.8647, 0.2465], ["O", "1a", 0.5019, 0.5335, 0.1713], ["O", "1a", 0.5028, 0.1712, 0.2819], ["O", "1a", 0.6888, 0.7439, 0.4314], ["O", "1a", 0.692, 0.9157, 0.0297], ["O", "1a", 0.6987, 0.3593, 0.8715], ["O", "1a", 0.8037, 0.0963, 0.514], ["O", "1a", 0.804, 0.6503, 0.6764], ["O", "1a", 0.8108, 0.262, 0.1138], ["O", "1a", 0.9967, 0.1413, 0.2987], ["O", "1a", 0.997, 0.473, 0.3741], ["O", "1a", 0.999, 0.0035, 0.7796], ["O", "1a", 0.9988, 0.6843, 0.9377]], "relaxed_in": "r²SCAN+U (U = 1 eV on Cr)", "starting_structure": "a calculated one from the Materials Project"}, "values": {"electron_mass_mₑ": 36, "electron_masses_by_direction_mₑ": {"at 14° from the normal to the bc plane": 22, "at 14° from the normal to the ac plane": 39, "at 4° from c": "over 50"}, "electron_density_of_states_mass_mₑ": 11, "effective_density_of_conduction_states_at_300_K_per_cm3": 8.6e+20, "conduction_bottom_at": "zone-boundary point k = (0, 0.5, −0.5)", "distance_to_the_next_conduction_band_of_its_spin_eV": 0.0, "distance_to_the_conduction_bottom_of_the_other_spin_eV": 0.09, "hole_mass_mₑ": 25, "hole_masses_by_direction_mₑ": {"at 16° from [111]": 12, "at 4° from [1−1−1]": 37, "at 2° from [01−1]": "over 50"}, "hole_density_of_states_mass_mₑ": 12, "effective_density_of_valence_states_at_300_K_per_cm3": 1e+21, "valence_top_at": "near k = (0.14, 0.07, −0.32)", "distance_to_the_next_valence_band_of_its_spin_eV": 0.0, "distance_to_the_valence_top_of_the_other_spin_eV": 0.13}, "ground_state": {"method": "r²SCAN+U", "program": "dft", "energy_above_hull_meV_per_atom": 37, "magnetic_order": "ferromagnetic", "kind_of_order_is_decided_in_this_method": false}, "notes_on_the_results": {"notes": ["Electrons, whose edge lies at the zone-boundary point k = (0, 0.5, −0.5): 22.4 mₑ at 14° from the normal to the bc plane, 39.0 at 14° from the normal to the ac plane and 75 at 4° from c, with a harmonic mean of 35.8. Their density-of-states mass, that of one band with both spins which would hold as many carriers as all their valleys do, is 10.6 mₑ. At the edge's own wavevector, the next band of its spin lies 0.05 eV higher. Among the states within 0.1 eV of the edge, that vertical distance falls to zero. The other spin's edge lies about 0.09 eV higher.", "The valence band comes within 0.02 eV of its top at the zone-boundary point k = (0, 0.5, −0.5) too.", "Holes, whose edge lies at a point near k = (0.14, 0.07, −0.32): 11.6 mₑ at 16° from [111], 37.1 at 4° from [1−1−1] and 150 at 2° from [01−1], with a harmonic mean of 25.0. Their band comes within 0.02 eV of that edge at the zone-boundary point k = (0, 0.5, −0.5), where the gap counts as direct. Their density-of-states mass, that of one band with both spins which would hold as many carriers as all their valleys do, is 11.7 mₑ. At the edge's own wavevector, the next band of its spin lies 0.06 eV lower. Among the states within 0.1 eV of the edge, that vertical distance falls to zero. The other spin's edge lies about 0.13 eV lower.", "The gap of these bands, 0.33 eV, is well under HSE06's, 1.26, but HSE06 can overstate the gaps of such compounds, so either may be the nearer.", "The real crystal may be a metal, without these band edges.", "The remaining notes are on the crystal's structure and ground state.", "The crystal's structure is within 0.1 Å of space group Pm.", "The crystal's relaxation began in space group P2_1/m with 42 atoms in the primitive cell, and didn't keep that symmetry.", "The magnetic order is undecided, since the lowest states are too close to rank with confidence.", "In our tests on oxides of tetravalent or pentavalent Cr, so narrow a gap in r²SCAN with a U was typically a quarter of HSE06's. So it may be several times too narrow, though the only one that we could set against measurement was too wide."], "on_the_method": {"known_error": "We have no test on magnets or on bands as narrow as its electrons' and holes', whose masses depend strongly on the functional and the U, and whose real carriers often hop as small polarons."}}, "run_times": {"this_property": ["r²SCAN+U single point with band energies, 5 runs (42 atoms, 72 k-points, spin-polarised): from 2.0 min (bands at 1 k-point) to 12 min (bands at 320 k-points) on 16 vCPUs (AMD EPYC), summing to 35 min.", "BoltzTraP2, band interpolation and Boltzmann transport (42 atoms, 18 bands, 320 irreducible k-points): 4 s on 4 vCPUs (AMD EPYC).", "Together these used 9.4 vCPU-hours."]}}